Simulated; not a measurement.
{"what": "The least recoil energy that knocks AlCl off a surface, as in sputtering and in the ion step of plasma atomic layer etching", "surface": "bare Al(100), then modified (added Cl: 4 in the cell, or 3.1 per nm²)", "kick": "It's given to the group AlCl, led by its Al, with ligands that it shared with its neighbours, along the outward normal. All its atoms get the same velocity, whereas a real collision usually hits one. Of a recoil of the Al alone, only 43% would be the motion of the group as a whole, so its threshold could be quite different.", "series": "Other records change the material, its ending, the modifier, its coverage, the kicked atoms or the angle.", "method": "Born–Oppenheimer molecular dynamics in plane-wave PAW DFT, with r²SCAN in VASP, a cutoff of 400 eV and no dipole correction. It has a shifted 2×2 mesh, Gaussian smearing of 0.2 eV, whose free energy it follows, and the PAW files Al and Cl.", "search": "The kicked atoms are given one common velocity, and the rest start still, at 0 K. Velocity Verlet moves them on VASP's forces, with no thermostat and a time step that keeps each move under about 0.1 Å. As bonds stretch, the electrons are solved again from spin-polarised starts, and a lower state is taken. A trial near the threshold then goes back to about where that state became the lower. The energy that it still gains is added to the outward motion of the kicked atoms and their ligands. A trial ends once the leading atom has turned back, or has come clear, with whatever it carries, by 2.5 Å more than the covalent radii's sum and at least 4 Å, or by 0.8 Å less once it's over the whole slab and pulled by under 0.2 eV/Å. One that does neither in 1.6 ps or 700 steps, or that nears the slab's next image, counts as not leaving. One that is clear counts as leaving if it has energy to spare. That is its kinetic energy along the normal, less the binding that remains and the numerical drift of the total energy, of which a hot molecule, or one with atoms that weren't kicked, is charged only its rise's share. The binding comes from the slab and the fragment calculated apart, each neutral and as it stands. Kicks are tried until one that takes it off and one that doesn't lie within 6%. That assumes that a stronger kick never does less, which can fail where the atom runs into others or can take them with it. Where that seemed likely, a weaker kick was tried too.", "limits": "This is one site and one direction, and counts only the first flight. What leaves is taken to be neutral, and the electrons stay in their lowest state that was found. Their total spin is free to change, which a real flight may be too quick for, and would then cost more. There are no vibrations, which would spread the threshold, and no spin–orbit coupling, which would lower it for a heavy open-shell atom. It isn't the ion energy at which sputtering begins, since an ion passes on only part of its energy, and that has to be turned outwards.", "check_against_measurements": "Three thresholds in r²SCAN were checked against electron-beam damage. A threshold's largest part is the energy to free an atom, which was checked by 24 elements' cohesive energies, without zero-point or spin–orbit terms. In r²SCAN those are a mean of 0.36 eV (6%) off, and the differences between elements 0.51 eV (25%), of which 94% have the right sign. The three thresholds meet the marks that were set beforehand, but those differences miss theirs, of 20%, so a comparison between elemental solids is rough. Al's own cohesive energy is 3.61 eV, 6.5% over the measured one (Kittel, 2005). Its bonds to other elements weren't checked.", "slab": "Al₈₀Cl₄, over 127 Å². The slab was cut from the bulk crystal, with 5 atomic layers. The lowest 2 are held at the bulk's places. The modified layer is the lowest, in r²SCAN+rVV10 in our DFT code, of those that learned potentials proposed after 8,114 trial structures. A plasma leaves a layer that is less ordered, and often thicker. Its lattice is r²SCAN+rVV10's, from our DFT code. Its free atoms were relaxed in r²SCAN in VASP, to a largest force of 0.04 eV/Å.", "threshold_in_r²SCAN": {"eV": 4.24, "between_eV": [4.124, 4.351], "found": "as the middle of those two kicks, to within 2.7%", "the_Al_leaves_just_above_it_as": "AlCl", "ratio_to_the_frozen_removal_energy": 1.28}, "the_kicked_atoms": {"about": "In r²SCAN, before the kick. Bonds are judged by distance, up to 1.25 times the covalent radii's sum, but none is counted between a compound's cations, and only one for an H on a non-metal. Bader's charges scatter by about 0.1 e between like atoms.", "kicked_mass_Da": 62.4, "depth_of_the_Al_under_the_highest_atom_Å": 3.98, "bonds_to_the_rest_Å": {"Al–Al": [2.74, 2.74, 2.78, 2.79, 2.79, 2.8], "Cl–Al": [2.3]}, "bonds_within_the_group_Å": {"Al–Cl": [2.33]}, "Bader_charges_e": {"the_kicked_Al": 0.33, "the_whole_group": -0.54, "mean_of_the_atoms_that_hold_it": {"Al": 0.28}}}, "frozen_removal_energy": {"about": "The energy to take the kicked atoms far away with every atom frozen, theirs and the slab's, as single points on the r²SCAN structure. The slab and the free atoms are each neutral, and each the lowest that a few starting spins led to. The other methods start from r²SCAN's electronic states, and only rVV10 has long-range dispersion. Nothing relaxes, so it's more than a desorption energy.", "eV": {"r²SCAN": 3.31, "r²SCAN+rVV10": 3.58, "PBEsol": 3.3, "RPBE": 2.38}, "the_methods": "agree that it costs energy", "spread_eV": 1.2, "spread_%_of_r²SCAN's": 36.2, "moments_in_r²SCAN_μB": {"free AlCl": 0, "the slab that is left": 0.0}}, "trials_in_r²SCAN": [{"kick_eV": 4.124, "outcome": "the Al turned back", "after_fs": 692, "steps_calculated": 185, "highest_rise_of_the_group's_centre_Å": 4.61, "drift_of_the_total_energy_%_of_the_kick": -2.6}, {"kick_eV": 4.351, "outcome": "AlCl leaves", "after_fs": 385, "steps_calculated": 107, "highest_rise_of_the_group's_centre_Å": 5.77, "kinetic_energy_along_the_normal_eV": 0.28, "binding_that_remains_eV": 0.05, "spare_eV": 0.28, "drift_of_the_total_energy_%_of_the_kick": -1.9}, {"kick_eV": 4.931, "outcome": "AlCl leaves", "after_fs": 263, "steps_calculated": 79, "highest_rise_of_the_group's_centre_Å": 5.79, "kinetic_energy_along_the_normal_eV": 0.87, "binding_that_remains_eV": 0.04, "spare_eV": 0.9, "drift_of_the_total_energy_%_of_the_kick": -1.2}], "the_slowest_flight_that_left": {"about": "In r²SCAN, after the kick of 4.351 eV. The rise, the kinetic energy and the pull are along the normal, for the centre of mass of the kicked atoms with any ligands that hung on them, less any that have broken away. Their moment is that within the PAW spheres, which hold only part of it.", "columns": ["fs", "rise_Å", "kinetic_energy_eV", "the_cell's_potential_energy_eV", "pull_back_eV_per_Å", "moment_μB"], "rows": [[15.17, 0.54, 3.85, 0.48, 1.51, 0.0], [31.4, 1.07, 2.98, 1.23, 1.67, 0.0], [49.19, 1.57, 2.22, 1.75, 1.39, 0.0], [67.57, 2.02, 1.65, 2.14, 1.13, 0.0], [93.01, 2.54, 1.14, 2.71, 0.87, 0.0], [120.28, 3.01, 0.76, 3.16, 0.76, 0.0], [159.24, 3.53, 0.47, 3.21, 0.39, 0.0], [202.1, 4.01, 0.35, 2.8, 0.15, 0.0], [252.74, 4.51, 0.3, 3.03, 0.06, 0.0], [307.28, 5.03, 0.3, 3.13, -0.01, 0.0], [357.93, 5.51, 0.29, 2.85, 0.05, 0.0]], "hardest_pull_eV_per_Å": 1.71, "at_a_rise_of_Å": 0.98, "as_AlCl_comes_clear": {"angle_from_the_normal_deg": 36, "kinetic_energy_of_its_sideways_motion_eV": 0.14, "kinetic_energy_of_its_rotation_and_vibration_eV": 0.04, "kinetic_energy_of_the_slab_eV": 0.86, "largest_move_of_an_atom_of_the_slab_Å": 2.24}}, "tests_of_the_method": {"The frozen removal energy in r²SCAN on a Γ-centred 3×3 mesh": {"eV": 3.27, "difference_eV": -0.03, "difference_%": -1.0}}, "structure": {"about": "In Å, with atoms counted from 0.", "cell": [[11.281, 0.0, 0.0], [0.0, 11.281, 0.0], [0.0, 0.0, 26.0]], "symbols": ["Al", "Al", "Al", "Al", "Al", "Al", "Al", "Al", "Al", "Al", "Al", "Al", "Al", "Al", "Al", "Al", "Al", "Al", "Al", "Al", "Al", "Al", "Al", "Al", "Al", "Al", "Al", "Al", "Al", "Al", "Al", "Al", "Al", "Al", "Al", "Al", "Al", "Al", "Al", "Al", "Al", "Al", "Al", "Al", "Al", "Al", "Al", "Al", "Al", "Al", "Al", "Al", "Al", "Al", "Al", "Al", "Al", "Al", "Al", "Al", "Al", "Al", "Al", "Al", "Al", "Al", "Al", "Al", "Al", "Al", "Al", "Al", "Al", "Al", "Al", "Al", "Al", "Al", "Al", "Al", "Cl", "Cl", "Cl", "Cl"], "positions": [[1.41, 1.41, 2.0], [1.41, 4.23, 2.0], [1.41, 7.051, 2.0], [1.41, 9.871, 2.0], [4.23, 1.41, 2.0], [4.23, 4.23, 2.0], [4.23, 7.051, 2.0], [4.23, 9.871, 2.0], [7.051, 1.41, 2.0], [7.051, 4.23, 2.0], [7.051, 7.051, 2.0], [7.051, 9.871, 2.0], [9.871, 1.41, 2.0], [9.871, 4.23, 2.0], [9.871, 7.051, 2.0], [9.871, 9.871, 2.0], [2.82, 2.82, 3.994], [2.82, 5.64, 3.994], [2.82, 8.461, 3.994], [2.82, 0.0, 3.994], [5.64, 2.82, 3.994], [5.64, 5.64, 3.994], [5.64, 8.461, 3.994], [5.64, 0.0, 3.994], [8.461, 2.82, 3.994], [8.461, 5.64, 3.994], [8.461, 8.461, 3.994], [8.461, 0.0, 3.994], [0.0, 2.82, 3.994], [0.0, 5.64, 3.994], [0.0, 8.461, 3.994], [0.0, 0.0, 3.994], [4.249, 4.241, 6.084], [4.23, 7.049, 6.085], [4.239, 9.846, 6.048], [4.215, 1.404, 6.065], [7.04, 4.238, 6.077], [7.052, 7.075, 6.107], [7.049, 9.874, 6.102], [7.061, 1.409, 6.08], [9.862, 4.228, 6.065], [9.88, 7.051, 6.072], [9.862, 9.856, 6.107], [9.882, 1.408, 6.078], [1.424, 4.209, 6.047], [1.402, 7.065, 6.078], [1.402, 9.874, 6.085], [1.393, 1.404, 6.068], [5.65, 5.674, 8.18], [5.632, 8.458, 8.155], [5.59, 0.035, 8.086], [5.618, 2.829, 8.135], [8.447, 5.637, 8.107], [8.456, 8.455, 8.193], [8.508, -0.019, 8.164], [8.478, 2.811, 8.079], [0.037, 5.608, 8.078], [0.017, 8.493, 8.149], [0.001, 0.001, 8.173], [0.013, 2.832, 8.099], [2.809, 5.637, 8.087], [2.839, 8.461, 8.077], [2.807, -0.007, 8.09], [2.809, 2.818, 8.145], [7.111, 4.223, 10.064], [6.96, 9.92, 10.057], [7.115, 1.372, 10.109], [5.651, 2.837, 11.787], [9.947, 6.928, 9.985], [9.745, 8.201, 12.159], [9.894, 1.488, 10.108], [9.876, 4.196, 10.137], [1.457, 7.037, 10.1], [1.39, 9.871, 10.186], [1.391, 1.425, 10.146], [1.383, 4.243, 10.187], [4.175, 7.082, 10.118], [4.173, 9.841, 10.166], [4.164, 1.358, 10.159], [4.177, 4.323, 10.162], [-0.121, 9.935, 12.205], [5.699, 2.814, 13.889], [7.711, 9.275, 12.168], [9.825, 7.258, 14.034]], "held_atoms": [0, 1, 2, 3, 4, 5, 6, 7, 8, 9, 10, 11, 12, 13, 14, 15, 16, 17, 18, 19, 20, 21, 22, 23, 24, 25, 26, 27, 28, 29, 30, 31], "kicked_atoms": [65, 82], "direction_of_the_kick": [0, 0, 1], "moves_of_over_0.2_Å_by_the_end_of_the_trial_at_4.351_eV": {"Al 65": [0.29, 0.91, 5.96], "Al 68": [-0.12, -0.12, -0.14], "Al 69": [1.15, -0.47, -0.23], "Cl 80": [-0.98, -0.2, 0.22], "Cl 81": [0.2, -0.35, -0.14], "Cl 82": [-1.05, 2.48, 5.63], "Cl 83": [1.89, -0.94, -0.74]}}, "run_times": ["r²SCAN relaxation in VASP (84 atoms): 1,833 s on 32 vCPUs (AMD EPYC).", "single point in VASP (r²SCAN), 6 runs (82 to 84 atoms): 327 to 1,009 s each on 32 vCPUs (AMD EPYC, Intel Xeon).", "single points of a free atom or molecule in VASP, in several spin states (r²SCAN), 3 runs (2 atoms): 34 to 55 s each on 16 vCPUs (AMD EPYC).", "a leg of a r²SCAN trajectory in VASP, 8 runs (84 atoms): 677 to 9,110 s each on 32 vCPUs (AMD EPYC, Intel Xeon).", "single points in VASP (r²SCAN, r²SCAN+rVV10, PBEsol, RPBE), 2 runs (82 to 84 atoms): 425 to 494 s each on 32 vCPUs (AMD EPYC).", "single points of a free atom or molecule in VASP, in several spin states (r²SCAN, r²SCAN+rVV10, PBEsol, RPBE) (2 atoms): 64 s on 16 vCPUs (Intel Xeon).", "r²SCAN single point in VASP, with Bader's charges by critic2 (84 atoms): 241 s on 32 vCPUs (AMD EPYC)."]}